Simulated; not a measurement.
{"series": "Mo adatoms on faces of Mo", "what_changes": "the face", "about": "These values are gathered from the members' own records, and the series may have further members that aren't given here. A pair of members is compared in the methods that have both. The methods disagree on it if two put it in opposite orders, each by more than any stated margin, and it's otherwise too close to tell if one is within that margin. Signs are counted likewise. A percentage is null where the mean size is within the margin. Agreement between methods doesn't show that they're right.", "quantities": [{"quantity": "barrier for hopping, in the easiest direction, in eV", "methods_and_checks": ["Plane-wave PAW in the DFT code. Sites and paths were searched on a learned potential that was corrected to each member's first method, and were converged in every semilocal one, while any hybrid's values are single points. A barrier for hopping is the highest saddle on the lowest route that was found from the adatom's lowest site to a copy of it, less that site's energy. On flat faces, mostly of metals, r²SCAN+rVV10's barriers have a median error of 26% against 87 measurements, which misses our mark of 20%."], "members": [{"member": "Mo(100)", "note": "Its own record lists a doubt.", "PBEsol": 1.322, "r²SCAN+rVV10": 1.264, "RPBE": 1.335}, {"member": "Mo(110)", "r²SCAN+rVV10": 0.585, "PBEsol": 0.595, "RPBE": 0.559}, {"member": "Mo(211)", "note": "Its own record lists a doubt.", "r²SCAN+rVV10": 0.624, "PBEsol": 0.636, "RPBE": 0.606}], "agreement": {"margin": 0.02, "all methods": {"on_each_member's_sign": {"agree": 3, "disagree": 0}, "on_each_pair's_order": {"agree": 3, "disagree": 0}}, "r²SCAN+rVV10 against PBEsol": {"on_each_member's_sign": {"agree": 3, "disagree": 0}, "on_each_pair's_order": {"agree": 3, "disagree": 0}, "mean_difference": -0.0267, "mean_absolute_difference_as_percent_of_the_mean_size": 3.1, "mean_absolute_difference_in_changes_between_members_as_percent_of_their_mean_size": 6.6}, "RPBE against PBEsol": {"on_each_member's_sign": {"agree": 3, "disagree": 0}, "on_each_pair's_order": {"agree": 3, "disagree": 0}, "mean_difference": -0.0177, "mean_absolute_difference_as_percent_of_the_mean_size": 3.1, "mean_absolute_difference_in_changes_between_members_as_percent_of_their_mean_size": 6.7}}}, {"quantity": "barrier for exchange with a surface atom, in eV", "methods_and_checks": ["Plane-wave PAW in the DFT code. Sites and paths were searched on a learned potential that was corrected to each member's first method, and were converged in every semilocal one, while any hybrid's values are single points. In an exchange the adatom takes a surface atom's place, and that atom becomes the adatom. On flat faces, mostly of metals, r²SCAN+rVV10's barriers have a median error of 26% against 87 measurements, which misses our mark of 20%."], "members": [{"member": "Mo(100)", "note": "Its own record lists a doubt.", "PBEsol": 1.539, "r²SCAN+rVV10": 1.541, "RPBE": 1.562}, {"member": "Mo(211)", "note": "Its own record lists a doubt.", "r²SCAN+rVV10": 1.249, "PBEsol": 1.199, "RPBE": 1.103}], "agreement": {"margin": 0.02, "all methods": {"on_each_member's_sign": {"agree": 2, "disagree": 0}, "on_each_pair's_order": {"agree": 1, "disagree": 0}}, "r²SCAN+rVV10 against PBEsol": {"on_each_member's_sign": {"agree": 2, "disagree": 0}, "on_each_pair's_order": {"agree": 1, "disagree": 0}, "mean_difference": 0.026, "mean_absolute_difference_as_percent_of_the_mean_size": 1.9, "mean_absolute_difference_in_changes_between_members_as_percent_of_their_mean_size": 14.1}, "RPBE against PBEsol": {"on_each_member's_sign": {"agree": 2, "disagree": 0}, "on_each_pair's_order": {"agree": 1, "disagree": 0}, "mean_difference": -0.0365, "mean_absolute_difference_as_percent_of_the_mean_size": 4.3, "mean_absolute_difference_in_changes_between_members_as_percent_of_their_mean_size": 35.0}}}, {"quantity": "adsorption energy, in eV", "methods_and_checks": ["Plane-wave PAW in the DFT code. Sites and paths were searched on a learned potential that was corrected to each member's first method, and were converged in every semilocal one, while any hybrid's values are single points. An adsorption energy is from the clean slab and the free atom, and is negative where the atom binds. Against 26 measured adsorption energies of metal atoms, nearly all on metals, r²SCAN+rVV10's median error is 26% (0.53 eV; always guessing the measured median gives 15%), and it binds too strongly in 21. That misses our mark of 10%."], "members": [{"member": "Mo(100)", "note": "Its own record lists a doubt.", "PBEsol": -6.942, "r²SCAN+rVV10": -5.583, "RPBE": -5.5}, {"member": "Mo(110)", "r²SCAN+rVV10": -4.819, "PBEsol": -5.888, "RPBE": -4.673}, {"member": "Mo(211)", "note": "Its own record lists a doubt.", "r²SCAN+rVV10": -5.052, "PBEsol": -6.237, "RPBE": -4.872}], "agreement": {"margin": 0.02, "all methods": {"on_each_member's_sign": {"agree": 3, "disagree": 0}, "on_each_pair's_order": {"agree": 3, "disagree": 0}}, "r²SCAN+rVV10 against PBEsol": {"on_each_member's_sign": {"agree": 3, "disagree": 0}, "on_each_pair's_order": {"agree": 3, "disagree": 0}, "mean_difference": 1.2, "mean_absolute_difference_as_percent_of_the_mean_size": 18.9, "mean_absolute_difference_in_changes_between_members_as_percent_of_their_mean_size": 27.5}, "RPBE against PBEsol": {"on_each_member's_sign": {"agree": 3, "disagree": 0}, "on_each_pair's_order": {"agree": 3, "disagree": 0}, "mean_difference": 1.34, "mean_absolute_difference_as_percent_of_the_mean_size": 21.1, "mean_absolute_difference_in_changes_between_members_as_percent_of_their_mean_size": 21.5}}}]}